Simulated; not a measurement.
{"formula": "RbLaSi(CN2)4", "space_group": "I-4", "property": "effective masses", "method": {"name": "r²SCAN without spin–orbit coupling or phonons, as the bare bands' conductivity masses, averaged over each edge's carriers at 300 K", "program": "The DFT code and BoltzTraP2 26.3.1"}, "notes": ["A carrier's mass is the harmonic mean over directions.", "The distance to the next band is the least at one k-point, among the states within 0.1 eV of the edge.", "Coordinates of k are in the reciprocal axes of the conventional cell.", "The remaining notes are on the crystal's structure and ground state.", "The gap in r²SCAN is typically 20 to 30% too narrow, by our tests."], "caution": "Some of these results are doubtful; see the notes after them.", "values": {"electron_mass_mₑ": 7.3, "electron_masses_by_direction_mₑ": {"in the ab plane": 5.1, "along c": 42}, "electron_density_of_states_mass_mₑ": 18, "effective_density_of_conduction_states_at_300_K_per_cm3": 1.9e+21, "conduction_bottom_at": "Γ", "distance_to_the_next_conduction_band_eV": 0.0, "hole_mass_mₑ": 5.2, "hole_masses_by_direction_mₑ": {"in the ab plane": 4.2, "along c": 10}, "hole_density_of_states_mass_mₑ": 8.7, "effective_density_of_valence_states_at_300_K_per_cm3": 6.4e+20, "valence_top_at": "near k = (0, 0, 0.2)", "distance_to_the_next_valence_band_eV": 0.15}, "structure": {"cell": {"a": 8.516, "c": 6.865}, "sites": [["Rb", "2a", 0, 0, 0], ["La", "2c", 0, 0.5, 0.25], ["Si", "2d", 0, 0.5, 0.75], ["C", "8g", 0.1896, 0.2759, 0.632], ["N", "8g", 0.0956, 0.6222, 0.9089], ["N", "8g", 0.1566, 0.7446, 0.3338]], "relaxed_in": "r²SCAN", "starting_structure": "a calculated one from the Materials Project"}, "ground_state": {"method": "r²SCAN", "program": "dft", "energy_above_hull_meV_per_atom": 23, "magnetic_order": "none"}, "notes_on_the_results": {"notes": ["The valence band comes within 0.02 eV of its top at Γ too.", "HSE06 puts the conduction bottom at zone-boundary point k = (0.5, 0, 0.5), so the electrons' masses may differ from these.", "With spin–orbit coupling the conduction bottom is at a point near k = (0.53, 0.03, 0.16), so the electrons' masses may differ from these."], "on_the_method": {"known_error": "We have no test on bands as narrow as its electrons' and holes', whose masses depend strongly on the functional, and whose real carriers often hop as small polarons."}}, "run_times": {"this_property": ["r²SCAN single point with band energies, 2 runs (15 atoms, 45 k-points): 12 s (bands at 2 k-points) and 22 s (bands at 36 k-points) on 4 vCPUs (AMD EPYC).", "r²SCAN single point with band energies, 4 runs (15 atoms, 45 k-points): from 11 s (bands at 242 k-points) to 23 s (bands at 320 k-points) on 16 vCPUs (AMD EPYC), summing to 74 s.", "BoltzTraP2, band interpolation and Boltzmann transport (15 atoms, 12 bands, 467 irreducible k-points): 9 s on 4 vCPUs (AMD EPYC).", "Together these used 23 vCPU-minutes."]}}